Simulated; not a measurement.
{"formula": "Na3MnF6", "space_group": "P2_1/c", "property": "Bader charges", "method": {"name": "r²SCAN+U (U = 1.7 eV on Mn), with Bader's analysis of the density", "program": "our DFT code", "known_error": "In our tests on over 100 crystals, our DFT code's and VASP's mean charges of an element differed by 0.01 e in the median, and by about 0.3 e at most, in perchlorates, where our DFT code's match a calculation with all the electrons."}, "notes": ["Sites are numbered by element in the order of the structure's list, and are given only where an element's atoms differ by 0.05 e or more.", "A Bader charge is not an oxidation state: in a salt it's usually smaller, and in an alloy it also counts how the atoms share the space.", "Our own script averages the atoms' charges, and gives any maximum of the density on a bond between two like atoms of a non-metal or metalloid to those atoms.", "The remaining notes are on the crystal's structure and ground state.", "In our tests on five chlorides and bromides, the gap in r²SCAN with a U was up to 1.5 eV too narrow. We have tested no fluoride, whose gap may be several eV too narrow.", "r²SCAN+U can choose the wrong magnetic order, or give one to a crystal that really has none."], "caution": "The crystal's structure or ground state is in some doubt; see the notes after the results.", "values": {"mean_charges_e": {"Na": 0.91, "Mn": 2.04, "F": -0.79}, "charges_of_unlike_sites_e": {"F1": -0.84, "F2": -0.76, "F3": -0.77}, "mean_basin_volumes_Å3": {"Na": 8.2, "Mn": 7.5, "F": 15.3}}, "structure": {"cell": {"a": 5.409, "b": 5.65, "c": 9.596, "beta": 122.46}, "sites": [["Na", "2a", 0, 0, 0], ["Na", "4e", 0.2669, 0.0608, 0.7528], ["Mn", "2d", 0.5, 0, 0.5], ["F", "4e", 0.1391, 0.0599, 0.2628], ["F", "4e", 0.2816, 0.6754, 0.0609], ["F", "4e", 0.4034, 0.2217, 0.0694]], "relaxed_in": "r²SCAN+U (U = 1.7 eV on Mn)", "starting_structure": "a measured one from the Crystallography Open Database"}, "ground_state": {"method": "r²SCAN+U", "program": "our DFT code", "energy_above_hull_meV_per_atom": 0, "magnetic_order": "ferromagnetic", "kind_of_order_is_decided_in_this_method": false}, "notes_on_the_results": {"notes": ["The remaining notes are on the crystal's structure and ground state.", "The magnetic order is undecided, since the lowest states are too close to rank with confidence."]}, "run_times": {"this_property": ["Our DFT code, r²SCAN+U single point with Bader charges (20 atoms, 168 k-points, spin-polarised): 34 s on 16 vCPUs (AMD EPYC)."]}}